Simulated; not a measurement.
{"formula": "LaLuO3", "space_group": "Pnma", "property": "point defect", "of": {"defect": "interstitial Lu"}, "method": {"name": "HSE06 supercell at one k-point, with the atoms held where r²SCAN left them after a search in PBEsol, and corrected for its size", "program": "VASP 6.6.1, with our DFT code for the band gap and the permittivities, and pydefect 0.10.1 for the correction", "known_error": "This sort of defect wasn't checked systematically, but donors' levels deeper than 0.1 eV were 0.3 eV from measured ones on average, and anion vacancies' 0.5 eV."}, "notes": ["Charges from +3 to −1 were calculated, in a supercell of 80 atoms whose images lie 11.6 Å apart. There, at one mean-value k-point, away from Γ, VASP relaxed 16 defect structures with PBEsol, and then, with r²SCAN, the best at each charge that the defect held. A relaxation stops, often at its first step in the second functional, once it is predicted to gain under 4 meV more in the first or 8 meV in the second, and that gain is counted. One that runs out of steps may have up to 50 meV left. The size correction (after Kumagai and Oba) uses a static permittivity of 27 to 39 by axis.", "Each charge's spin was chosen at a k-point that splits degenerate levels, and in PBEsol unless another came close there, so a higher one may be the true one. Only its likeliest places were calculated, so a lower one may have been missed. Only the nearest neighbours are listed, so longer bonds may be left out.", "The remaining notes are on the crystal's structure and ground state.", "The gap in r²SCAN is typically 20 to 30% too narrow, by our tests."], "caution": "Some of these results are doubtful; see the notes after them.", "values": {"host_band_gap_eV": 6.36, "stable_charges": [3, 2, 1, 0, -1], "transition_levels": [{"charges": "+3/+2", "above_valence_band_eV": 4.52, "below_conduction_band_eV": 1.84}, {"charges": "+2/+1", "above_valence_band_eV": 4.87, "below_conduction_band_eV": 1.49}, {"charges": "+1/0", "above_valence_band_eV": 5.08, "below_conduction_band_eV": 1.28}, {"charges": "0/-1", "above_valence_band_eV": 5.16, "below_conduction_band_eV": 1.21}]}, "structure": {"cell": {"a": 6.009, "b": 8.373, "c": 5.818}, "sites": [["La", "4c", 0.0491, 0.25, 0.4856], ["Lu", "4a", 0, 0, 0], ["O", "4c", 0.4498, 0.25, 0.62], ["O", "8d", 0.1963, 0.5637, 0.6947]], "relaxed_in": "r²SCAN", "starting_structure": "a calculated one from the Materials Project"}, "ground_state": {"method": "r²SCAN", "program": "our DFT code", "energy_above_hull_meV_per_atom": 0, "magnetic_order": "none"}, "notes_on_the_results": {"notes": ["VASP then ran HSE06 on five of the defect's structures and on the perfect cell, with the atoms held. Those are the states that were stable in r²SCAN or might become so, and the hybrid hasn't tested any other charge. The valence-band top is the perfect cell's highest level, moved by r²SCAN's step from its k-point to the true top, and the gap of 6.4 eV is HSE06's by our DFT code.", "As the Fermi level rises through the gap, the defect's charge goes from +3 to +2, then +1, then 0, then −1. (+3/+2) lies 4.52 eV above the valence-band top and 1.84 eV below the conduction-band bottom. (+2/+1) lies 4.87 eV above the valence-band top and 1.49 eV below the conduction-band bottom. (+1/0) lies 5.08 eV above the valence-band top and 1.28 eV below the conduction-band bottom. (0/−1) lies 5.16 eV above the valence-band top and 1.21 eV below the conduction-band bottom.", "Counting from the valence-band top, the study from r²SCAN's energies, in the same gap, has (+3/+2) at 4.48 eV; (+2/+1) at 4.71 eV; (+1/0) at 5.04 eV; (0/−1) at 5.11 eV.", "At a charge of +3, it has 5 O at 2.02 to 2.33 Å, and one La atom has moved 0.7 Å away from it. At a charge of +2, with one unpaired electron and 71% of the atoms' spin on one La and one Lu, it has 5 O at 2.07 to 2.29 Å, and one La atom has moved 0.9 Å away from it. At a charge of +1, with two unpaired electrons and 72% of the atoms' spin on one La and one Lu, it has 4 O at 2.12 to 2.17 Å and 1 La at 2.57 Å, and one La atom has moved 1.0 Å away from it. At a charge of 0, with one unpaired electron and 54% of the atoms' spin on one La and one Lu, it has 5 O at 2.12 to 2.34 Å, and one La atom has moved 0.9 Å away from it. At a charge of −1, it has 5 O at 2.23 to 2.47 Å and 1 La at 2.47 Å, and one La atom has moved 1.5 Å away from it.", "Much of the conduction-band bottom lies on La, whose 4f levels r²SCAN misplaces, so the defect's levels are less sure than usual.", "In r²SCAN another spin lay about as low at a charge of +1 and 0. The hybrid wasn't run with that spin, so such a charge may be more stable than it seems here.", "The charges +1 and 0 are stable by 0.10 eV at most, which is within this method's error, so they may not all be stable. HSE06 often makes so wide a gap too narrow, by a few tenths of an eV or, in the widest, by over 2 eV, so levels may lie further from one edge or both than is given, and one just inside the true gap may be missed."]}, "run_times": {"this_property": ["Our DFT code, r²SCAN single point (20 atoms, 36 k-points): 9 s on 4 vCPUs (Intel Xeon 6975P-C).", "Our DFT code, HSE06 single point with band energies (20 atoms, 24 k-points, bands at 1 k-point): 79 s on 16 vCPUs (AMD EPYC).", "Our DFT code, r²SCAN single point with band energies (20 atoms, 64 k-points, bands at 4 k-points): 56 s on 4 vCPUs (Intel Xeon).", "Our DFT code, r²SCAN DFPT Γ-point phonons, permittivity and Born charges with their ground state (20 atoms, 36 k-points, further k-points of its own for the field's response): 2.8 min on 4 vCPUs (Intel Xeon 6975P-C).", "pydefect, finite-size charge corrections, 22 runs: 2 to 5 s each on 4 vCPUs, summing to 57 s.", "Its runs, timed or not, include those on the perfect crystal, and the semilocal search for the defect's structures."]}}